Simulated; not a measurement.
{"formula": "Gd2WO6", "space_group": "P2_12_12_1", "property": "barrier to an ion's migration", "of": {"ion": "Gd", "charge": 3, "mechanism": "interstitial", "path": "the easiest"}, "method": {"name": "r²SCAN in a supercell, on paths from nudged elastic bands in the learned potential PET-OMat", "program": "The DFT code, with UPET 0.3.1 and ASE 3.30 for the paths", "known_error": "For insulators' own interstitials we have compared only four barriers with measurements, and plain r²SCAN was 0.2 to 0.4 eV too low for F in three fluorites, and 0.06 for Ag in AgBr; none of those tests was on a magnet."}, "notes": ["The barrier is the least energy, above the lowest form of one isolated interstitial, at which the hops that were found join into an endless path. The energy to make the interstitial, its binding to other defects, and zero-point motion are left out.", "The potential's own figures, the hops' lengths and the size corrections come from structures that the learned potential PET-OMat relaxed and DFT didn't. The potential was trained on PBE, and has no notion of charge.", "Each energy has its own size correction, for the strain between the defect and its periodic copies, which the potential finds in a cell of 288 atoms. By a sum over point charges, the charge's interaction with its copies makes the barrier too high by about 1.3 eV divided by the static permittivity, which wasn't calculated.", "The search follows a limited number of forms and hops, and can miss a lower path.", "Fixed settings of the search for hops, unless a run says otherwise: BFGS relaxes the defect's forms to 0.015 eV/Å or for 150 steps, whichever comes first. Each hop is first relaxed halfway along, in up to 5 of the roomiest ways past the atoms in between. Only hops that may bear on a barrier, and a few more, get a band, by one of those ways. Another way gets one only if its middle lies below that band's top, so a lower way can be missed. A band starts with 5 to 9 images between its ends, and has springs of 1 eV/Å² and the improved tangent. FIRE moves it to 0.3 eV/Å or for 25 steps, and then, with its top image climbing and looser limits for the others, to 0.04 eV/Å or for 80 steps. A band that passes a resting place is split there. A top image that hasn't settled is then moved on its own, by BFGS. A hop is given up if its ends relax to other places, if over 0.12 eV/Å is left on its top image, or if an atom jumps over 2.2 Å between images. In a larger cell BFGS relaxes each form and saddle to 0.01 eV/Å or for 110 steps, with a saddle kept from moving along its unstable mode, or along its band if none is found. It counts as lost there if its fastest atom's distance to one of its 4 nearest neighbours changes by over 0.3 Å. Any band still running 120 minutes into the search is stopped, and so is any relaxation at 180 minutes.", "Fixed settings of the denser bands in PET-OMat: up to 12 hops that still have no saddle, and may decide the easiest path or the barrier that was asked for, get such bands from two starts, and keep the lower. Those have 7 to 35 images between their ends, whatever number the run has set, and springs of 5 eV/Å². FIRE moves them whole for up to 250 steps, and only then do their top images climb, by BFGS. They are given up 220 minutes into the search, and in this potential the search's other two limits on time are 180 minutes longer than usual.", "Fixed settings of DFT's correction of a hop: it takes up to 10 quasi-Newton steps, which start from the potential's force constants and move no atom over 0.2 Å. They end once the next is predicted to change the energy by under 0.02 eV, or 0.06 after the last that is allowed, and that change is added. A saddle whose first forces reach 0.15 eV/Å (rms) is also tested by a step off it, if any step is left.", "The values leave out spin–orbit coupling.", "The remaining notes are on the crystal's structure and ground state.", "A real form can lie above another if it is made at high pressure or temperature. DFT can also misrank two forms, as r²SCAN puts rutile above anatase, and hcp Co above bcc.", "In a wide-gap oxide of Ti, V, Nb, Ta, Mo or W, the gap in r²SCAN is typically 0 to 15% below the measured edge of absorption, by our tests.", "r²SCAN can choose the wrong magnetic order, or give one to a crystal that really has none."], "caution": "Some of these results are doubtful; see the notes after them.", "values": {"barrier_eV": 0.47, "path_crosses_the_crystal": "along b", "hops_calculated_in_DFT": [{"between": "two like interstitial sites", "atoms_move_by_Å": [2.93, 2.57], "saddle_above_the_lowest_form_eV": 0.47}], "neighbours_of_the_ion_that_moves_farthest": {"at_the_limiting_saddle": "6 O at 2.19 to 2.39 Å, 2 more O at 2.80 to 3.26 Å and 3 W at 3.27 to 3.32 Å", "nearest_other_atom_there": "Gd at 3.18 Å", "nearest_O_there_had_they_not_moved": "1.90 to 2.99 Å"}, "size_correction_in_the_barrier_eV": -0.06, "by_the_learned_potential_alone": {"barrier_eV": 0.67, "energies_along_the_limiting_hop_without_size_correction_eV": [0.04, 0.28, 0.73, 0.54, 0.41, 0.58, 0.64, 0.47, 0.11], "limiting_hop_bows_by_Å": 0.4}}, "structure": {"cell": {"a": 5.286, "b": 9.15, "c": 10.015}, "sites": [["Gd", "4a", 0.0218, 0.1037, 0.4648], ["Gd", "4a", 0.0342, 0.2194, 0.8711], ["W", "4a", 0.0405, 0.4954, 0.3482], ["O", "4a", 0.077, 0.8464, 0.0288], ["O", "4a", 0.1731, 0.9519, 0.2924], ["O", "4a", 0.1872, 0.6364, 0.8201], ["O", "4a", 0.1897, 0.6383, 0.2379], ["O", "4a", 0.226, 0.112, 0.0668], ["O", "4a", 0.2495, 0.5897, 0.492]], "relaxed_in": "r²SCAN", "starting_structure": "a calculated one from the Materials Project"}, "ground_state": {"method": "r²SCAN", "program": "dft", "energy_above_hull_meV_per_atom": 8, "magnetic_order": "antiferromagnetic", "kind_of_order_is_decided_in_this_method": false}, "notes_on_the_results": {"notes": ["The supercell has 72 atoms and repeats every 10.6 Å, with the crystal's lattice held. The interstitial is made by adding Gd³⁺, against a uniform background charge, so no polaron goes with it. A real interstitial may take a lower charge than that.", "As the potential relaxes it, without DFT, the interstitial is at (0.47, 0.10, 0.32), with 7 O at 2.17 to 2.47 Å and 4 Gd at 3.00 to 3.44 Å.", "In the potential, and before any correction for the cell's size, the limiting hop has a resting place on the way, 0.32 eV below the saddle.", "The supercell's net moment is 7.0 μB with the interstitial at rest, and 7.0 at the saddle, where the moving Gd has 6.8. Each was started from one pattern of spins, and other states of the spins or orbitals, which weren't searched, could shift the barrier. Hops that differ only in the spins of their two sites count as one, so another of them may be lower.", "On the potential's interstitial and saddle, r²SCAN found forces of 1.01 eV/Å (rms). Relaxing them in r²SCAN moved atoms by up to 0.13 Å. That took 2 steps for the interstitial and 2 steps for the saddle.", "Of 17 candidate hops, the potential has a finished band for 13. The search dropped 1 of the 17 beforehand, for lying over about 5 eV halfway or for sliding to another resting place. With no correction for the cell's size, it has the limiting hop's top at 0.73 eV. The lowest hops that this calculation left to the potential are one of 5.81 Å, with its top at 2.04 eV by a path that bows 2.8 Å; one in which 2 atoms move together, by 3.24 and 2.79 Å, at 2.88 eV; one of 6.06 Å, at 2.89 eV. Those with no finished band include one in which 2 atoms move, by 5.35 and 2.57 Å, whose roughly relaxed middle lies at 1.96 eV.", "The limiting hop has another hump, at 0.64 eV in the potential, which DFT didn't calculate, so the barrier may be higher.", "No barrier is given for all three directions, since the search in the learned potential failed to reach the saddle of a hop that may decide the barrier.", "For such a defect a potential can be much farther from DFT than for a simple ion in a salt. To the potential this lattice is squeezed, with a mean pressure of 4.8 GPa, which can shift its own values. PET-OMat learned the oxides and fluorides of W with a Hubbard U. PET-OMat takes no spins as input, and learned mostly from parallel ones.", "In the supercell the potential has 0.73 eV for the saddle that limits its own easiest path, and on the same structures, with no atom moved, a second potential, MACE-MPA-0, has 0.72 eV.", "The remaining notes are on the crystal's structure and ground state.", "The crystal lies 8 meV per atom above another structure of this formula, one built by analogy with a form of Sm₂WO₆, in space group P2/c.", "The magnetic order is undecided, since the lowest states are too close to rank with confidence."]}, "run_times": {"this_property": ["The learned potential PET-OMat, relaxations and nudged elastic bands for an interstitial's hops, then single points of the smaller cell in MACE-MPA-0 (73 atoms, at least 13 paths, minima and saddles relaxed again with 289 atoms): 2.3 h on 16 vCPUs (AMD EPYC).", "The learned potential PET-OMat, finite-difference Hessian to precondition DFT's steps, 2 runs (73 atoms): 52 to 53 s each on 4 vCPUs (AMD EPYC).", "r²SCAN single point, 2 runs (73 atoms, 1 k-point, spin-polarised, charged cell): 63 s to 2.1 min each on 4 vCPUs (AMD EPYC).", "r²SCAN single point, 5 runs (73 atoms, 1 k-point, spin-polarised, charged cell): 46 to 52 s each on 4 vCPUs (AMD EPYC), summing to 4.2 min.", "Together these used 37 vCPU-hours."]}}